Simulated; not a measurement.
{"property": "binding of a point defect to a dislocation", "host": "ZnSe", "host_structure": "zinc-blende", "dislocation": "30° Shockley partial", "burgers_vector": "1/6⟨112⟩, 2.31 Å long", "line": "⟨110⟩", "glide_plane": "{111}", "core": "Se core", "form": "a bonding that the learned potential proposed", "defect": "Mg in place of Zn", "series": ["Substitutes for Zn, and its vacancy, at the 30° Shockley partial (Se core) in ZnSe, by defect", "Mg in place of Zn at the dislocations of ZnSe, by dislocation"], "definition": "The defect's energy in the perfect crystal less that at its best place found at the core, each over the same cell without it, so that a positive value means attraction. The defect is defined by the atoms added and removed, and may take any shape. The main value has the Fermi level at the middle of each method's own gap, and on each side the charge that HSE06 makes stable there, among those found. The cores' own bands keep their filling.", "cell": "A periodic cell of 576 atoms, 16.0 Å long along the line, has two straight dislocations of opposite sign, joined by a ribbon of intrinsic stacking fault. Each lies 19 Å from the nearest other, and the cell was strained to cancel its mean stress, except along the line. The two cores are chemically unlike, and can carry opposite charges, which shifts each one's electrostatic potential. One dislocation takes the defect.", "method": "Plane-wave PAW DFT in our DFT code, at 0 K, with no vibrations or spin–orbit coupling. Every run has a cutoff of 330 eV (the middle of its fade, and below the program's default for many elements), with our DFT code's larger frozen core for Se, and Gaussian smearing of 0.01 eV. r²SCAN relaxed the structures, at its own lattice. The values in HSE06 and a dielectric-dependent r²SCAN hybrid (15.6% exact exchange, which is 1/ε∞ in r²SCAN) are single points on those. Each supercell's energy follows our DFT code's search for lower electronic states, magnetic ones included. The reference is a perfect supercell of 576 atoms with the same length along the line. Forces are under 0.02 eV/Å, at the k-point (¼, ¼, ¼). Charged cells have Kumagai and Oba's correction, with r²SCAN's static permittivity (a mean of 9.5), and the two cells are aligned by the potential at the atoms farthest from the cores. A charge counts only where our own test finds its carriers bound to the defect, and not spread through the cell or along a core. A carrier that only a hybrid's own relaxation would trap is missed.", "search": "At the core the learned potential PET-MAD made 62 relaxations, from unlike sites and from random leaps. At each charge of the main search another learned potential relaxed 42 starts. DFT relaxed 23 structures: the lowest of those and some sites picked for their strain or bonding, and at other charges its own lowest and some with a bond opened. The perfect crystal was searched likewise, with 4 in DFT.", "known_errors": "This kind of calculation missed its small check against measurements. In Si, r²SCAN binds neutral O 44% and neutral B 90% more strongly than measured, and neutral Au 53% more weakly, though measurements average over sites. A weaker check of sites, mostly against images of nitride alloys, passed with 9 of 10: in eight cases in GaN, AlN and diamond (four from one experiment) r²SCAN puts the solute on the observed side of the core, as its size alone would, and in GaN it picks the dislocation that gathers more Al, but not the one that gathers more Mg. Binding energies in other hosts, and the charge levels, are unchecked. In 15 repeats, a cell with 1.8 times the atoms changed r²SCAN's binding by 0.025 eV (3%) on average, and by up to 0.08 eV (20%) for a charged dopant in GaAs. In 5, a longer line changed it by 0.016 eV (1%) on average. In 29 random cases, two searches from different seeds, one twice as wide and neither with exchanges of atoms, gave main values within 0.05 eV in 25. For a vacancy and an interstitial in SiC they differed by 0.6 and 0.7 eV (19 and 66%). In 6 cases the energy at some charge differed by over 0.1 eV, so the other charges and the levels are less sure. On 67 bindings in 14 semiconductors, r²SCAN in VASP differed by 0.024 eV (2%) on average, and at most by 0.18 eV (43%), for Cu in InP. That leaves out five in which VASP ended in another spin state, and those in which it gave no value. In 58 tests of r²SCAN, PBEsol and RPBE on small cells, these settings gave forces within 0.5% of those at 600 eV with the default cores.", "charge": {"at_the_core": 0, "in_the_perfect_crystal": 0}, "binding_energy_eV": {"r²SCAN": 0.17, "HSE06": 0.15, "dielectric-dependent r²SCAN hybrid": 0.16}, "by_charge": {"+3": {"r²SCAN at the core": "leaves holes in a band", "r²SCAN in the perfect crystal": "not calculated"}, "+2": {"r²SCAN at the core": "4 Se at 2.54–2.71 Å, 0.0 μB, but not stable while the clean core is neutral, so the core itself may hold these carriers", "r²SCAN in the perfect crystal": "leaves holes in a band"}, "+1": {"r²SCAN at the core": "4 Se at 2.54–2.69 Å, 1.0 μB, but not stable while the clean core is neutral, so the core itself may hold these carriers", "r²SCAN in the perfect crystal": "not calculated"}, "0": {"r²SCAN at the core": "4 Se at 2.54–2.63 Å, 0.0 μB", "r²SCAN in the perfect crystal": "4 Se at 2.54 Å, 0.0 μB", "binding_eV": {"r²SCAN": 0.17, "HSE06": 0.15}}, "−2": {"r²SCAN at the core": "leaves electrons in a band", "r²SCAN in the perfect crystal": "leaves electrons in a band"}}, "charge_levels": {"about": "Transitions between the charges that count, in eV above the perfect crystal's valence edge, so with no shallow, hydrogen-like ones. HSE06 has only the charges that r²SCAN makes stable, or nearly so, in or near its gap, at the core or in the crystal. The core's are given only within the window in which the clean core stays neutral, as judged by the clean array's bands and by opening or forming a bond to trap two carriers, with like trials of one. Here it's narrowed by a deeper trap, which separate runs found by relaxing a guest's charged form without the guest.", "r²SCAN": {"crystal's_gap": 1.88, "in_the_perfect_crystal": "none found", "window": [0.73, 1.77], "at_the_core": "none found", "binding_eV_with_the_Fermi_level_at_the_window's_ends": [0.17, 0.17]}, "HSE06": {"crystal's_gap": 2.42, "in_the_perfect_crystal": "none found", "window": [1.09, 2.31], "at_the_core": "none found", "binding_eV_with_the_Fermi_level_at_the_window's_ends": [0.15, 0.15]}}, "by_place": {"about": "r²SCAN's binding at each unlike place that it relaxed, with the charge 0 there and in the perfect crystal.", "columns": ["x from the core's middle (Å)", "y", "the clean site's volume (% over the crystal's)", "nearest atoms", "binding (eV)"], "rows": [[-1.4, 3.6, 3.0, "4 Se at 2.54–2.63 Å", 0.17], [-0.1, 0.3, -2.1, "5 Se at 2.49–3.02 Å", 0.16], [2.1, 3.6, 4.1, "4 Se at 2.54–2.60 Å", 0.15], [-0.4, 0.3, -2.2, "4 Se at 2.49–2.76 Å", 0.14], [-0.1, 0.3, -2.2, "5 Se at 2.49–2.96 Å", 0.12], [-0.3, 0.3, -2.2, "5 Se at 2.50–3.12 Å", 0.1], [10.8, -9.3, 0.0, "4 Se at 2.54 Å", 0.0, "between the dislocations"]]}, "structures_in_r²SCAN": {"about": "Of the main states. Atoms are given in Å from the guest, with z along the line, and at the core y normal to {111}. The crystal's nearest neighbours are 2.45 Å apart. A Löwdin charge depends on its basis, and suits only a comparison of the two places.", "clean_core": {"period_ang": 8.01, "in_8.01_ang_of_line": {"rings_of_3_4_5_or_7_atoms": {"4": 1}, "atoms_without_their_four_usual_neighbours": {"Se bonded to 3 Zn": 2}}, "shortest_and_longest_bonds_ang": {"Zn–Se": [2.36, 2.58]}, "least_and_greatest_bond_angle_deg": [85, 134]}, "at_the_core": {"ang_from_the_core's_middle": 3.8, "side": "away from the extra half-plane (stretched)", "clean_site's_Voronoi_volume_percent_over_the_crystal's": 3.0, "clean_site's_neighbours": {"Se": 4}, "nearest_atoms": "4 Se at 2.54–2.63 Å", "ang_off_its_site": 0.07, "host_atoms_that_moved_over_0.3_bonds": 0, "Lowdin_charge_e": 1.43, "moment_added_to_the_cell_muB": 0.0, "atoms": ["Mg 0.00 0.00 0.00", "Se 1.20 -0.71 -2.12", "Se -2.50 -0.63 -0.25", "Se 1.32 -0.72 2.11", "Se 0.02 2.63 -0.02", "Se -0.44 -3.89 -0.46", "Zn 0.03 0.17 3.98", "Zn 3.54 0.08 -1.85", "Zn -3.58 0.22 1.76", "Zn 0.74 -3.18 -2.40", "Zn 0.02 0.17 -4.09", "Zn -2.67 -3.10 -0.57", "Zn -1.14 3.47 1.96", "Zn 2.34 3.43 0.09", "Zn -1.14 3.46 -2.03", "Zn 3.60 0.16 2.19", "Zn -3.57 0.23 -2.26", "Zn 1.68 -3.20 2.40"]}, "in_the_perfect_crystal": {"nearest_atoms": "4 Se at 2.54 Å", "ang_off_its_site": 0.0, "host_atoms_that_moved_over_0.3_bonds": 0, "Lowdin_charge_e": 1.43, "moment_added_to_the_cell_muB": 0.0, "relaxation_volume_from_the_cell's_pressure_ang3": 6.8, "atoms": ["Mg 0.00 0.00 0.00", "Se 1.20 -0.85 2.07", "Se 1.20 -0.85 -2.07", "Se 0.00 2.54 0.00", "Se -2.40 -0.85 0.00", "Zn 0.00 0.00 4.03", "Zn 0.00 0.00 -4.03", "Zn -1.16 3.30 -2.02", "Zn 2.33 3.30 0.00", "Zn -3.50 0.00 -2.02", "Zn -1.16 3.30 2.02", "Zn -3.50 0.00 2.02", "Zn -2.33 -3.30 0.00", "Zn 3.50 0.00 2.02", "Zn 3.50 0.00 -2.02", "Zn 1.17 -3.30 2.02", "Zn 1.17 -3.30 -2.02"]}}, "run_times": ["r²SCAN relaxation of the host alone in the dipole's cell, with a search for lower electronic states, in our DFT code (576 atoms): 45 s on one H100.", "a search of a defect's sites and shapes, with the learned potential PET-MAD, 2 runs (576 atoms): 217 to 333 s each on 16 vCPUs (AMD EPYC).", "r²SCAN relaxation of the defect in the dipole's cell, with a search for lower electronic states, in our DFT code, 23 runs (576 atoms): 48 to 283 s each on one H100.", "relaxations with a learned potential, and not DFT, 8 runs (576 atoms): 4 to 10 s each on one shared H100.", "r²SCAN relaxation of the host after the guest has left, in the dipole's cell, with a search for lower electronic states, in our DFT code, 4 runs (576 atoms): 50 to 68 s each on one H100.", "HSE06 single point of the defect in the dipole's cell, with a search for lower electronic states, in our DFT code, 3 runs (576 atoms): 105 to 110 s each on one H100.", "HSE06 single point of the host alone in the dipole's cell, with a search for lower electronic states, in our DFT code (576 atoms): 102 s on one H100.", "r²SCAN relaxation of carriers that the clean core traps, in the dipole's cell, with a search for lower electronic states, in our DFT code, 7 runs (576 atoms): 47 to 299 s each on one H100.", "HSE06 single point of carriers that the clean core traps, in the dipole's cell, with a search for lower electronic states, in our DFT code, 3 runs (576 atoms): 99 to 110 s each on one H100.", "dielectric-dependent r²SCAN hybrid single point of the defect in the dipole's cell, with a search for lower electronic states, in our DFT code (576 atoms): 146 s on one H100.", "dielectric-dependent r²SCAN hybrid single point of the host alone in the dipole's cell, with a search for lower electronic states, in our DFT code (576 atoms): 134 s on one H100.", "r²SCAN relaxation of the host alone in the perfect supercell, with a search for lower electronic states, in our DFT code (576 atoms): 46 s on one H100.", "r²SCAN relaxation of the defect in the perfect supercell, with a search for lower electronic states, in our DFT code, 4 runs (576 atoms): 46 to 57 s each on one H100.", "HSE06 single point of the defect in the perfect supercell, with a search for lower electronic states, in our DFT code (576 atoms): 111 s on one H100.", "HSE06 single point of the host alone in the perfect supercell, with a search for lower electronic states, in our DFT code (576 atoms): 96 s on one H100.", "dielectric-dependent r²SCAN hybrid single point of the defect in the perfect supercell, with a search for lower electronic states, in our DFT code (576 atoms): 160 s on one H100.", "dielectric-dependent r²SCAN hybrid single point of the host alone in the perfect supercell, with a search for lower electronic states, in our DFT code (576 atoms): 143 s on one H100."]}